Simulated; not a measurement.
{"formula": "Ba2MgB2S6", "space_group": "C2/m", "property": "surface energy and band edges", "of": {"face": "(0 0 1)", "termination": "Ba, with 2 S at 0.12 Å beneath it as cut"}, "method": {"name": "r²SCAN on a slab, with HSE06 for the band edges that are marked so", "program": "dft", "known_error": "In our tests on ten faces, ionisation energies were on average 0.4 eV off in HSE06 and 0.8 in r²SCAN, and up to 1.1 and 1.7 too low (MgO), and seven faces' affinities 0.3 and 0.4 eV off on average, and up to 0.9 and 1.2; the surface energy is untested."}, "notes": ["The cut breaks 10.8 Ba–S (3.35 Å) bonds per nm², for the two new faces together.", "The slab is bare and stoichiometric. A learned potential (PET-OMat) chose its cut and starting positions, from which r²SCAN relaxed it, with its middle held. A reconstruction may have been missed.", "The remaining notes are on the crystal's structure and ground state.", "The gap in r²SCAN is typically 20 to 30% too narrow, by our tests."], "structure": {"cell": {"a": 11.452, "b": 6.45, "c": 7.671, "beta": 118.28}, "sites": [["Ba", "4i", 0.2078, 0, 0.7048], ["Mg", "2a", 0, 0, 0], ["B", "4i", 0.4462, 0, 0.2342], ["S", "4i", 0.272, 0, 0.1652], ["S", "8j", 0.0383, 0.2572, 0.2775]], "relaxed_in": "r²SCAN", "starting_structure": "a calculated one from the Alexandria database", "slab": {"atoms": 33, "thickness_A": 20.3, "surface_cell": {"a": 6.45, "b": 6.57, "gamma": 119.4}}}, "values": {"surface_energy_J_per_m2": 0.24, "ionisation_energy_eV": 4.72, "electron_affinity_eV": 2.56, "ionisation_energy_hse06_eV": 5.13, "electron_affinity_hse06_eV": 2.4, "gap_at_face_eV": 2.16, "tensile_surface_stress_averaged_over_directions_N_per_m": 0.2, "outer_atoms_move_out_from_slab_middle_A": {"Ba": -0.2}}, "ground_state": {"method": "r²SCAN", "program": "dft", "energy_above_hull_meV_per_atom": 38, "magnetic_order": "none"}, "run_times": {"this_property": ["The learned potential PET-OMat, first guess at the structure, which DFT may not use (11 atoms): 9 s on 4 vCPUs (AMD EPYC).", "The learned potential PET-OMat, screening and relaxations of candidate slabs, 3 runs (at most 128 atoms): from 65 s (1 face) to 6.0 min (12 faces) on 16 vCPUs (AMD EPYC), summing to 8.9 min.", "r²SCAN relaxation in a fixed cell, 8 runs (9 k-points, cell with vacuum): from 9 s (22 atoms, 5 steps) to 23 s (44 atoms, 6 steps) on 16 vCPUs, summing to 2.0 min.", "r²SCAN single point, 10 runs: from 8 s (11 atoms, 4×4×4 k-mesh) to 46 s (22 atoms, 16 k-points, cell with vacuum) on 4 vCPUs, summing to 3.5 min.", "r²SCAN single point, 5 runs (cell with vacuum): from 10 s (33 atoms, 12 k-points) to 16 s (33 atoms, 16 k-points) on 16 vCPUs (AMD EPYC), summing to 68 s.", "r²SCAN single point with band energies, 4 runs (cell with vacuum): from 20 s to 60 s (both of those: 33 atoms, 16 k-points, bands at 13 k-points) on 16 vCPUs, summing to 2.2 min.", "r²SCAN single point with band energies, 2 runs (11 atoms, bands at 1 k-point): 7 s (30 k-points) and 8 s (36 k-points) on 4 vCPUs (Intel Xeon).", "HSE06 single point with band energies (11 atoms, 36 k-points, bands at 3 k-points): 10 s on 16 vCPUs (AMD EPYC).", "HSE06 single point, 4 runs (4 k-points, cell with vacuum): from 14 s (22 atoms) to 32 s (33 atoms) on 16 vCPUs (AMD EPYC), summing to 81 s.", "Together these used 4.5 vCPU-hours.", "These runs were for 4 cuts of its faces together."]}}